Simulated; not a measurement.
{"formula": "SiP2", "space_group": "Pnma", "property": "effective masses", "method": {"name": "r²SCAN+rVV10 without spin–orbit coupling or phonons, as the bare bands' conductivity masses, averaged over each edge's carriers at 300 K", "program": "The DFT code and BoltzTraP2 26.3.1", "known_error": "In our tests against HSE06 with spin–orbit coupling, r²SCAN's mean masses were 8% off for the electrons of 12 semiconductors and 13% off for the holes of nine, which were mostly too light."}, "notes": ["The layers lie in the ab plane.", "A carrier's mass is the harmonic mean over directions.", "The distance to the next band is the least at one k-point, among the states within 0.1 eV of the edge.", "Coordinates of k are in the reciprocal axes of the conventional cell.", "The remaining notes are on the crystal's structure and ground state.", "The gap in r²SCAN+rVV10 is typically 20 to 30% too narrow, by our tests."], "structure": {"cell": {"a": 10.166, "b": 3.435, "c": 14.132}, "sites": [["Si", "4c", 0.1234, 0.25, 0.1557], ["Si", "4c", 0.1603, 0.25, 0.7692], ["P", "4c", 0.0062, 0.25, 0.884], ["P", "4c", 0.0903, 0.25, 0.6125], ["P", "4c", 0.2051, 0.25, 0.3041], ["P", "4c", 0.2935, 0.25, 0.0514]], "relaxed_in": "r²SCAN+rVV10", "starting_structure": "a calculated one from the Materials Cloud three-dimensional crystals database, as copied in the data set Massive Atomic Diversity"}, "values": {"electron_mass_mₑ": 0.4, "electron_masses_by_direction_mₑ": {"along b": 0.16, "along a": 1.4, "along c": 3.1}, "electron_mass_within_layers_mₑ": 0.28, "electron_density_of_states_mass_mₑ": 1.9, "effective_density_of_conduction_states_at_300_K_per_cm3": 6.8e+19, "conduction_bottom_at": "zone-boundary point k = (0.5, 0, 0)", "distance_to_the_next_conduction_band_eV": 0.0, "hole_mass_mₑ": 1.1, "hole_masses_by_direction_mₑ": {"along a": 0.76, "along b": 1.3, "along c": 1.9}, "hole_mass_within_layers_mₑ": 0.95, "hole_density_of_states_mass_mₑ": 2.0, "effective_density_of_valence_states_at_300_K_per_cm3": 7.1e+19, "valence_top_at": "Γ", "distance_to_the_next_valence_band_eV": 0.0}, "ground_state": {"method": "r²SCAN+rVV10", "program": "dft", "energy_above_hull_meV_per_atom": 18, "magnetic_order": "none"}, "notes_on_the_results": {"notes": ["Two bands meet at the conduction bottom.", "The remaining notes are on the crystal's structure and ground state.", "The crystal lies 18 meV per atom above another structure of this formula, a measured one (COD 8104412) in space group Pa-3, whose strongest bonds, judged by their lengths, form a three-dimensional network."]}, "run_times": {"this_property": ["r²SCAN+rVV10 single point with band energies, 6 runs (24 atoms, 20 k-points): from 8 s (bands at 30 k-points) to 27 s (bands at 320 k-points) on 16 vCPUs (AMD EPYC), summing to 1.9 min.", "r²SCAN+rVV10 single point with band energies (24 atoms, 20 k-points, bands at 1 k-point): 9 s on 4 vCPUs (AMD EPYC).", "BoltzTraP2, band interpolation and Boltzmann transport (24 atoms, 8 bands, 665 irreducible k-points): 9 s on 4 vCPUs (Intel Xeon).", "Together these used 31 vCPU-minutes."]}}